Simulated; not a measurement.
{"formula": "Ca6Sn2O", "space_group": "P-3m1", "property": "electric field gradients and quadrupole couplings", "method": {"name": "r²SCAN", "program": "dft", "known_error": "In our tests on 74 crystals, 83 quadrupole couplings of various elements lay typically 10% from the measured ones, and within 25% four times in five, though small ones can be far off."}, "notes": ["The gradients are for atoms at rest. Vzz is the tensor's principal value of largest size. A coupling is the size of eQVzz/h, for the isotope's tabulated quadrupole moment Q (Stone, IAEA, INDC(NDS)-0833, 2021).", "Spin–orbit coupling is left out, which can move the gradients at and beside Sn. In our tests it moved some heavy elements' by next to nothing, and Bi's in Bi₂Se₃ by over half."], "caution": "Some of these results are doubtful; see the notes after them.", "structure": {"cell": {"a": 6.937, "c": 5.695}, "sites": [["Ca", "6i", 0.1631, 0.8369, 0.2417], ["Sn", "2d", "1/3", "2/3", 0.7507], ["O", "1a", 0, 0, 0]], "relaxed_in": "r²SCAN", "starting_structure": "a calculated one from the Alexandria database"}, "values": {"sites": {"Ca": {"Vzz_1e21_V_per_m2": -0.93, "asymmetry": 0.94, "isotope": "43Ca", "quadrupole_coupling_size_MHz": 0.918, "highest_NQR_line_MHz": 0.178}, "Sn": {"Vzz_1e21_V_per_m2": 3.8, "asymmetry": 0.0}, "O": {"Vzz_1e21_V_per_m2": -0.96, "asymmetry": 0.0, "Vzz_axis": "along c", "isotope": "17O", "quadrupole_coupling_size_MHz": 0.593, "highest_NQR_line_MHz": 0.178}}}, "ground_state": {"method": "r²SCAN", "program": "dft", "energy_above_hull_meV_per_atom": 62, "magnetic_order": "none"}, "notes_on_the_results": {"notes": ["By Löwdin's projections, O's p orbital along the axis of Vzz holds 1.69 electrons, and the two across it 1.68 each on average. These counts move charge from anions to cations, so they compare only between sites with like neighbours, and to about 0.03 electron. In our tests an imbalance of under 0.2 electron followed the gradient poorly.", "Where the asymmetry is near 1, Vzz's sign and axis say little.", "The remaining notes are on the crystal's structure and ground state.", "Another structure of this formula, one from Alexandria in space group Fm-3m, lies 32 meV per atom below the crystal.", "In r²SCAN, a gap as narrow as this crystal's is often half the real one, or less."]}, "run_times": {"this_property": ["r²SCAN single point with electric field gradients (9 atoms, 189 k-points): 9 s on 4 vCPUs (AMD EPYC).", "r²SCAN single point (9 atoms, 189 k-points): 12 s on 4 vCPUs (AMD EPYC).", "Together these used 84 vCPU-seconds."]}}